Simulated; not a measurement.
{"film": "amorphous In–Ga oxide (In:Ga = 1:2)", "defect": "one added H", "method": "Plane-wave PAW DFT in VASP 6.6.1, with the potentials In_d, Ga_d_GW, Zn, O and H, at 450 eV, in a periodic amorphous cell of about 72 metal atoms, made self-consistent at the one k-point (¼, ¼, ¼). Each run begins with a rough one in PBEsol, which in a charged cell gives a BRMIX warning, as it starts from neutral atoms. Every run is a single point at a structure that r²SCAN relaxed in our DFT code, in a cell that a learned potential had quenched. A defect's structure is a minimum from a search about one site. It needn't be the lowest there, nor its charge the stable one. The cell has one defect for about 100 O, and a uniform background cancels any charge. Its O are matched to the perfect film's by the least movement, which also names any vacant site, and a distance from the defect is from the nearest of that site and its H. r²SCAN and LAK are meta-GGAs, and HSE06 is a screened hybrid. A quadrupole coupling, as NMR sees it, is C_Q = eQV_zz/h, where V_zz is the largest principal value in size of the electric field gradient at the nucleus, with the atoms at rest and no spin. η is that tensor's asymmetry, from 0 to 1, and near 1 the sign of C_Q means little. Q is 2.85783 for ²H, −25.58 for ¹⁷O, 772 for ¹¹⁵In, 107 for ⁷¹Ga and 122 for ⁶⁷Zn, in mb (Pyykkö, Mol. Phys. 116, 1328, 2018), the last good to 8%. The cores are frozen, so their polarisation is left out. The atoms described are any H, any hydroxyl's O, the nearest metal to any H on metal and, where electrons are trapped, the nearby metal or pair of metals whose spheres gain most s electrons in r²SCAN. Beside an H, those must also match the metals that hold the electrons in our DFT code. If that leaves no O or no metal, the most changed one is added, which is that within 4 Å whose 1s level the defect moves most, up or down. In, Ga and Zn count as bonded to O within 2.65, 2.35 and 2.5 Å, and to H within 2.45, 2.2 and 2.25, and H to O within 1.3.", "film's_making": "The film is modelled by 8 cubic, periodic and stoichiometric cells of 180 atoms, with no surface and no hydrogen of their own. A learned potential cooled each from a melt, at 10 K/ps from 1,900 to 700 K, at no pressure. r²SCAN relaxed the cells to zero pressure, though a cube keeps a shear stress of about 1 GPa, and aged them: it put a vacancy (neutral, and +2) or a proton at each O, or a hydride beside each metal atom, relaxed, undid that and relaxed again, and kept any form that was over 0.04 eV lower with no O–O or metal–metal bond. A wider search can still find lower ones. A sputtered or ALD film isn't made so, and its structure may differ.", "known_errors": "Against PySCF's r²SCAN with all electrons in 11 small molecules, the gradients at In, Ga and Zn were on average 10 to 12% too small with the usual potentials, and 2 to 4% with semicore ones, which free the next s and p shells. With either they were about 4% too small at O, and 3% too large at H. In four cells of amorphous InGaZnO₄, semicore potentials raised In's by 10%, Ga's by 9% and Zn's by 4%. No value here is corrected for that. In five defects' cells with the usual potentials, a cutoff of 600 eV or four k-points moved an element's in r²SCAN by under 1% on average. No larger cell was tried, and no second code has repeated a film.", "lab_check": "Against seven measured couplings of Zn, Ga and O in crystalline oxides and hydroxides, r²SCAN's median miss was 20%, which misses our bar of 15%, LAK's 20% and HSE06's 18%. r²SCAN's were 20 to 26% too small at three Ga, 43% at the one Zn, and up to 17% too large at three O. With semicore potentials, which we tried afterwards, its median miss was 18%. We found none at In or H, or in a film.", "series": "Quadrupole couplings: added H atoms in amorphous In–Ga oxide (In:Ga = 1:2)", "cell": {"name": "cell 7, site 124", "atoms_with_no_defect": "In24 Ga48 O108", "side_Å": 13.11, "film's_density_g/cm³": 5.82}, "charge": "−1", "hydrogen_is": "H on metal", "atoms_within_4_Å_of_the_defect_or_described_below,_by_their_numbers_in_this_cell,_xyz_in_Å": "H 180: 0.00 0.00 0.00; In 14: -0.10 1.71 -0.10; In 5: 2.10 -0.82 -0.10; O 99: -0.02 -2.30 0.69; O 82: 1.33 -0.22 -2.06; O 108: 1.87 0.24 1.68; O 110: -1.59 -0.67 -2.05; O 172: -1.75 1.89 1.20; O 81: -1.44 -0.65 2.45; Ga 37: -1.85 -2.28 0.54; O 124: -0.26 2.26 -2.07; In 12: 0.36 0.07 3.10; Ga 58: -0.11 0.54 -3.10; O 103: -3.23 -1.00 0.31; O 88: 0.63 3.11 1.24; Ga 59: -3.30 -0.26 -1.41; Ga 62: -2.94 0.63 1.99; O 138: 3.53 0.66 -0.80; O 100: 2.27 -2.70 -1.09; In 18: 0.28 -3.73 -0.81; Ga 30: -0.86 2.99 2.39", "about_this_form": ["This form came from a search for H on metal, which usually isn't the lowest at this charge: in r²SCAN a hydroxyl beside a metal–metal bond is often lower."], "nuclei": [{"nucleus": "²H of atom 180", "is": "an H on metal", "neighbours_(and_how_many_O_each_metal_has)": "In at 1.72 Å (3 O), In at 2.25 Å (5 O); nearest O at 2.40 and 2.46 Å", "C_Q_MHz": {"r²SCAN": 0.061, "LAK": 0.064, "HSE06": 0.062}, "η": {"r²SCAN": 0.27, "LAK": 0.26, "HSE06": 0.28}}, {"nucleus": "¹⁷O of atom 82", "is": "the most changed O within 4 Å", "neighbours_(and_how_many_O_each_metal_has)": "Ga at 1.94 Å (6 O), In at 2.19 Å (5 O), In at 2.22 Å (6 O), In at 2.27 Å (6 O)", "from_the_defect_Å": 2.46, "in_the_perfect_film": "Ga at 1.98 Å (6 O), In at 2.10 Å (5 O), In at 2.23 Å (7 O), In at 2.50 Å (6 O)", "moved_from_there_Å": 0.75, "in_the_perfect_film_in_r²SCAN": {"C_Q_MHz": 3.97, "η": 0.57}, "C_Q_MHz": {"r²SCAN": -2.68, "LAK": -2.57, "HSE06": -2.76}, "η": {"r²SCAN": 0.34, "LAK": 0.33, "HSE06": 0.34}}, {"nucleus": "¹¹⁵In of atom 14", "is": "the nearest metal to an H on metal", "neighbours": "O at 2.06, 2.07 and 2.10 Å; H at 1.72 Å; nearest metal Ga at 2.89 Å", "from_the_defect_Å": 1.72, "in_the_perfect_film": "O at 2.07, 2.10, 2.14, 2.16 and 2.40 Å; nearest metal Ga at 2.95 Å", "moved_from_there_Å": 0.46, "in_the_perfect_film_in_r²SCAN": {"C_Q_MHz": -318, "η": 0.47}, "C_Q_MHz": {"r²SCAN": 397, "LAK": 390, "HSE06": 413}, "η": {"r²SCAN": 0.64, "LAK": 0.66, "HSE06": 0.64}}], "other_atoms_within_4_Å": {"columns": "the atom (and its neighbours), its distance from the defect in Å, C_Q in MHz in the perfect film in r²SCAN, the same here in r²SCAN, LAK and HSE06, and η here in r²SCAN", "rows": ["In 5 (5 O and 1 H, was 7 O) 2.25 -261 -255 -254 -270 0.54", "O 99 (InGa2, was In2Ga2) 2.40 -3.36 -3.26 -3.21 -3.33 0.86", "O 108 (In2Ga, was In3Ga) 2.53 3.70 3.76 3.43 3.94 0.68", "O 110 (Ga3) 2.68 4.40 4.53 4.32 4.68 0.78", "O 172 (InGa2) 2.84 5.66 5.16 4.86 5.32 0.45", "O 81 (InGa2) 2.91 4.23 4.45 4.25 4.61 0.56", "Ga 37 (4 O) 2.98 -23.3 -23.1 -23.3 -24.0 0.35", "O 124 (In2Ga2) 3.08 -2.31 -3.36 -3.19 -3.50 0.59", "In 12 (4 O) 3.12 -287 -295 -291 -313 0.82", "Ga 58 (6 O) 3.15 19.3 23.3 23.6 23.8 0.55", "O 103 (Ga3, was Ga4) 3.40 2.60 3.24 3.07 3.39 0.31", "O 88 (InGa2) 3.41 5.94 6.06 5.67 6.27 0.39", "Ga 59 (4 O) 3.59 17.5 15.5 15.4 16.0 0.63", "Ga 62 (5 O, was 6 O) 3.60 11.6 15.2 15.5 15.4 0.44", "O 138 (In2Ga) 3.68 4.32 4.03 3.64 4.28 0.28", "O 100 (In3Ga) 3.69 2.08 -2.49 -2.33 -2.60 0.61", "In 18 (6 O) 3.83 -218 -254 -253 -267 0.22", "Ga 30 (4 O) 3.92 20.4 18.1 18.3 18.5 0.97"]}, "run_times": ["r²SCAN ground state, with core levels and field gradients, in VASP, 2 runs (180 to 181 atoms): 566 to 643 s each on 16 vCPUs (Intel Xeon).", "LAK ground state, with core levels and field gradients, in VASP (181 atoms): 703 s on 16 vCPUs (Intel Xeon).", "HSE06 ground state, with core levels and field gradients, in VASP (181 atoms): 3,247 s on 16 vCPUs (AMD EPYC)."]}